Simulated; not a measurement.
{"formula": "NiPt", "space_group": "P4/nmm", "property": "optical response and colour of a metal", "method": {"name": "r²SCAN", "program": "dft", "known_error": "In our tests on 21 metals, its reflectance near 633 nm missed the measured one by 4 percentage points in the median, but by 19 to 28 in copper, TiN and AuAl₂, and in an earlier test by 38 in VN."}, "notes": ["The spectrum is that of independent particles, without local fields or spin–orbit coupling. The free electrons' damping isn't calculated, but taken as 0.1 eV. The transitions between bands are smeared by 0.1 eV, and their lifetimes, which would smooth peaks and dips, are left out.", "A reflectance is a flat surface's at normal incidence, and the colour is that of its mirror reflection in daylight. They and ε are means over polarisations. The film is free-standing and has that mean ε, and the sunlight is AM1.5G. The sphere is far smaller than the wavelength, and a value for a range is a mean over photon energy.", "These are the figures of the magnetic order that is given, and can change much with that order. The plasma energy and colour can be far off if the moments are false.", "The lowest plasmon is taken as the first energy at which ε₁ rises through zero with an ε₂ under 2, or under 5 if that zero is sharp. The strongest peak of energy loss can lie far higher. Over 8 eV ε₁ often grazes zero, so the plasmon can be many eV wide, and another zero could have counted. Its energy hasn't been tested against measurement.", "The remaining notes are on the crystal's structure and ground state.", "r²SCAN can give a metal moments that are too large, or that the real one lacks, and can choose the wrong order."], "caution": "The crystal's structure or ground state is in some doubt; see the notes after the results.", "structure": {"origin_choice": 2, "cell": {"a": 2.715, "c": 7.082}, "sites": [["Ni", "2c", 0.25, 0.25, 0.1043], ["Pt", "2c", 0.25, 0.25, 0.6476]], "relaxed_in": "r²SCAN", "starting_structure": "a calculated one from the Alexandria database"}, "values": {"unscreened_plasma_energy_of_free_electrons_eV": 6.71, "least_unscreened_plasma_energy_over_polarisations_eV": 5.8, "polarisation_of_plasmon_and_onset": "across c", "lowest_plasmon_eV": 22.38, "interband_onset_eV": null, "reflectance_percent": {"450 nm": 64, "550 nm": 69, "633 nm": 73, "650 nm": 74}, "permittivity_at_633_nm": {"ε1": -17, "ε2": 19}, "interband_ε2": {"0.5 eV": 109, "0.75 eV": 71, "1 eV": 47, "1.25 eV": 34, "1.5 eV": 30, "2 eV": 18, "3 eV": 12, "5 eV": 5.2}, "plasmonic_quality_−ε1/ε2_at_633_nm": 0.9, "colour_CIELAB": {"L*": 87, "a*": 1, "b*": 5, "C*": 5}, "sunlight_absorbed_by_an_opaque_piece_percent": 25, "daylight_through_a_10_nm_film_percent": 22, "width_of_hyperbolic_range_eV": 0.0, "absorption_of_a_small_sphere_in_water_um2_per_um3": {"400 to 700 nm": 15, "700 to 1350 nm": 2.6}, "mean_interband_ε2_from_800_to_2500_nm": 54}, "ground_state": {"method": "r²SCAN", "program": "dft", "energy_above_hull_meV_per_atom": 70, "magnetic_order": "ferromagnetic"}, "notes_on_the_results": {"notes": ["The free electrons' plasma energy is 6.71 eV (7.1 across c and 5.8 along c). The plasmon is given for light polarised across c, where the crystal conducts best. That polarisation's ε₁ first rises through zero at 6.35 eV, but with an ε₂ of 4.4 that is too damped to count as a plasmon. With such a loss a zero counts only if its width is under a fifth of its energy, and this one's width is more than that energy. The lowest zero that is sharp, or has little loss, is the plasmon at 22.38 eV.", "For light polarised across c, the ε₂ of the transitions between bands is already over 1 at 0.3 eV, the lowest energy that is looked at, so no onset is given. A clear window, in which it stays under 1 just above the plasmon, is looked for only where the plasmon lies under 5 eV.", "At 633 nm, depending on the polarisation, it reflects 75% across c and 69% along c, a contrast of 6 points.", "The absorption of a small sphere of it in water has no strong, clear peak between 0.5 and 5 eV, but rises to 98 μm² per μm³ by 5 eV. The sphere's plasmon needs ε₁ near −3.5 and a small ε₂.", "From 7.72 eV to 7.85 eV, ε₁ is negative for one polarisation and positive for another, and that is the widest of several such stretches. But to count as hyperbolic it has to be larger in size than ε₂ in both, and no such range is 0.05 eV wide. Within that stretch it comes nearest at 7.79 eV, where ε is −0.06 + 4.1i across c and 0.06 + 4.3i along c.", "The remaining notes are on the crystal's structure and ground state.", "The crystal lies 70 meV per atom above another structure of this formula, one from the Materials Project in space group P4/mmm."]}, "run_times": {"this_property": ["r²SCAN single point with independent-particle optics (4 atoms, 4,056 k-points, 1,014-point k-mesh for the optics, 77 bands, k·p interpolation between the k-points, spin-polarised): 2.1 min on 4 vCPUs (AMD EPYC)."]}}